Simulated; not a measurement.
{"property": "hyperfine couplings of a paramagnetic defect, as ESR and ENDOR would see them", "host": "α-quartz SiO₂", "formula": "SiO2", "defect": "B on a site of Si next to Mg on a site of Si", "symbol": "B_Si–Mg_Si", "charge": 0, "spin_S": "1/2", "method": "Every coupling is calculated by DFT, and not measured, in the plane-wave PAW program VASP 6.6.1 (a patched build), with the tensors as in Szász, Hornos, Marsman and Gali (Phys. Rev. B 88, 075202). Each is under its method's name: the screened hybrid HSE06; DD-PBE0, an unscreened hybrid with a share of 1/ε∞ = 0.417 of exact exchange (with ε∞ from r²SCAN in our DFT code); the meta-GGA r²SCAN; or the GGA PBEsol. With less exact exchange a trapped carrier tends to spread further. The cell has 144 sites, on r²SCAN's lattice from our DFT code, with the Γ point alone, a cutoff of 405 eV and the PAW files B, Mg_pv, O and Si_GW. The starting structure and the spin came from an earlier search over sites, shapes and spins, in r²SCAN and HSE06 in our DFT code. HSE06 relaxed it at that spin, aiming at forces under 0.05 eV/Å. Each method was then made self-consistent at that one structure and spin, from HSE06's orbitals. The contact term includes VASP's perturbative term for the core's polarisation at B and O, which VASP finds with a GGA's potential in every method. It leaves out the frozen core's polarisation at Mg and Si. The calculation is scalar-relativistic, with no spin–orbit coupling, and so has no g shift and no orbital term. It has no vibrations either. Nuclear spins, moments and abundances are from EasySpin's table, after Stone (IAEA INDC(NDS)-0658 and 0650).", "lab_check": "For nuclei other than transition-metal guests' own, the method passed its check against 73 measured couplings of 45 centres: HSE06's median error in a coupling's size was 7%, with 65 within 30%. DD-PBE0's was 7%, r²SCAN's 10% and PBEsol's 19%. HSE06's median error in 16 measured quadrupole couplings' sizes was 8%, and 58 of 71 centres had the point group of their source's model. Signs weren't checked, and many of the measured values were read from abstracts or from others' tables. Another 8 measured centres have no finished calculation.", "known_error": "In tests in HSE06 on a few centres, the largest coupling of the atom with the most spin changed by up to 7% in a cell twice as large (5 centres, in SiC, AlN, Si₃N₄ and HfO₂), by up to 3% with a higher cutoff and finer grids (9 centres), and by under 1% when relaxed further (10). In the first two of those tests, weaker couplings changed by up to 11% and 6%. All of those were at the Γ point. For five more centres in smaller cells of InGaZnO₄, In₂O₃ and ZnO, three of them at a mean-value point, the higher cutoff and finer grids changed none by over 4%. In narrower gaps the spin reaches further, and the errors are larger: for Se⁺ in Si, in PBEsol, 512 sites on a mesh changed the nearest Si's coupling by about 20%, and a weaker one by over a factor of two. Each PAW file was tested on a few small radicals or free ions, against all-electron X2C in PySCF in the same functional, with the coupling's operator by our own code. Each isotope below has VASP's error in a for the worst test with s-like spin, and for the worst with pure p or d spin, whose a comes from polarisation alone, where there was such a test. Those errors are percentages of the all-electron HSE06 value, and a positive one lies on the side away from zero. With p or d spin, much of r²SCAN's and PBEsol's difference from HSE06 in a is this error in the core's treatment, so b and the atoms' spins compare the functionals more fairly. The field gradients weren't tested in that way. Quadrupole couplings of B, Zn, Ga, Ge and In may be somewhat off. Searching 61 defects again, with three times the random moves, found a lower state at 7 of their 183 stable charges (4%).", "definitions": "Couplings are for H = S·A·I, with the state's whole spin S, and include the sign of the isotope's magnetic moment. The isotropic part a is the contact term. The axial part b is half of the dipolar principal value of largest size, so an axial tensor has a + 2b along its axis and a − b across it. At g = 2, 28.0 MHz splits a line by 1 mT. Vzz is the electric field gradient's principal value of largest size, and η is |Vxx − Vyy|/|Vzz|. In the methods other than HSE06, b and Vzz are from the principal values whose axes lie nearest to HSE06's. An atom's spin is the net spin, in electrons, of all the space that is nearer to it than to any other atom, so a vacancy's is shared among its neighbours. The parts by angular momentum are those within its PAW sphere, which misses much of a diffuse orbital and can take in some of a neighbour's. Places are in Å from the defect's middle. They and the axes are in the Cartesian frame of the primitive cell below. A small v is a vacancy.", "structure_in_HSE06": {"in_words": "One O lies between the sites, with 1 O at 1.33 Å and 1 Mg at 2.12 Å. One Mg lies between the sites, with 4 O at 1.82 to 2.25 Å. One B lies 0.58 Å from a 4-fold site of Si, with 3 O at 1.35 to 1.38 Å. A 4-fold site of Si is empty, 1.27 Å from the O, 1.27 Å from the Mg and 3.62 Å from the B. A 2-fold site of O is empty, 1.22 Å from the O, 1.61 Å from the Mg and 2.20 Å from the B. The two empty sites are 1.61 Å apart. A host's atom between the sites, with an empty site beside it, has sometimes just swung aside, with its bonds whole.", "atoms_as_element_x_y_z_spin": ["O 0.06 -0.49 -1.00 0.65", "Mg -1.06 0.90 0.15 0.00", "B 1.74 -0.53 1.53 0.00", "O -0.86 -1.18 -1.66 0.33", "O 2.70 -0.63 0.58 0.00", "O 0.95 -1.60 1.78 0.00", "O 1.49 0.66 2.20 0.00", "O -1.62 1.75 -1.36 0.00", "O -2.04 -0.47 0.91 0.00", "O -1.69 2.45 1.67 0.00"]}, "spin_on_all_atoms_by_element": {"HSE06": {"B": 0.0, "Mg": 0.0, "O": 1.0, "Si": 0.0}, "DD-PBE0": {"B": 0.0, "Mg": 0.0, "O": 1.0, "Si": 0.0}, "r²SCAN": {"B": 0.0, "Mg": 0.0, "O": 1.0, "Si": 0.0}, "PBEsol": {"B": 0.0, "Mg": 0.0, "O": 1.0, "Si": 0.01}}, "isotopes": {"¹⁷O": {"I": "5/2", "γ/2π_MHz/T": -5.774, "Q_barn": -0.0256, "natural_abundance_percent": 0.038, "tests_on_radicals": {"with s-like spin": {"all_electron_a_in_HSE06_MHz": -275, "VASP's_error_percent": {"HSE06": 3, "r²SCAN": 15, "PBEsol": 6}}, "with pure p spin": {"all_electron_a_in_HSE06_MHz": -58.8, "VASP's_error_percent": {"HSE06": 5, "r²SCAN": 69, "PBEsol": 19}}, "VASP's_error_in_b_in_HSE06_percent": 2}}, "²⁵Mg": {"I": "5/2", "γ/2π_MHz/T": -2.608, "Q_barn": 0.199, "natural_abundance_percent": 10.0, "tests_on_radicals": {"with s-like spin": {"all_electron_a_in_HSE06_MHz": -177, "VASP's_error_percent": {"HSE06": 0, "r²SCAN": -6, "PBEsol": 0}}, "VASP's_error_in_b_in_HSE06_percent": 1}}, "¹¹B": {"I": "3/2", "γ/2π_MHz/T": 13.663, "Q_barn": 0.04059, "natural_abundance_percent": 80.1, "tests_on_radicals": {"with s-like spin": {"all_electron_a_in_HSE06_MHz": 375, "VASP's_error_percent": {"HSE06": 1, "r²SCAN": 2, "PBEsol": 4}}, "with pure p spin": {"all_electron_a_in_HSE06_MHz": -22.0, "VASP's_error_percent": {"HSE06": 99, "r²SCAN": -81, "PBEsol": 5}}, "VASP's_error_in_b_in_HSE06_percent": 2}}, "²⁹Si": {"I": "1/2", "γ/2π_MHz/T": -8.465, "natural_abundance_percent": 4.6832, "tests_on_radicals": {"with s-like spin": {"all_electron_a_in_HSE06_MHz": -416, "VASP's_error_percent": {"HSE06": 1, "r²SCAN": -5, "PBEsol": 2}}, "with pure p spin": {"all_electron_a_in_HSE06_MHz": -145, "VASP's_error_percent": {"HSE06": 3, "r²SCAN": -15, "PBEsol": 8}}, "VASP's_error_in_b_in_HSE06_percent": -1}}}, "about_the_shells": "No symmetry was imposed on the runs. The approximate point group has those of the crystal's operations that keep the nearby atoms within 0.07 Å (0.2 Å in a flexible network, if its bonds match), and the main spins and their couplings within 15%, in HSE06 or on a mesh if one was run. Spins and tensors are averaged over it, since the supercell and its k-point often have less symmetry than the defect. Where they split like nuclei by more than that, the group found is too low. A shell is the nuclei of one element that lie about as far from the defect's middle and whose principal values match within about 5% of the largest, by symmetry or by chance. Its values are their mean, and its place, neighbours and axis are those of one of them. Only the defect's own atoms, those with the most spin and the most strongly coupled are given, and none that lies nearly as close to the defect's image in the next cell. The values are for one frozen structure, whose spin can be gathered on fewer atoms than ESR finds. A real centre that hops or tunnels between like distortions shows their average, and one on another of the host's sites may differ.", "approximate_point_group": "C1", "shells": [{"nucleus": "¹⁷O", "count": 1, "role": "the defect's own and the one with the most spin in HSE06", "place_Å": "0.06 -0.49 -1.00", "neighbours": "1 O at 1.33 Å and 1 Mg at 2.12 Å", "spin_on_each_atom": {"HSE06": 0.651, "DD-PBE0": 0.688, "r²SCAN": 0.632, "PBEsol": 0.592}, "spin_in_its_sphere_in_HSE06": {"s": 0.011, "p": 0.54}, "isotropic_a_MHz": {"HSE06": -51.2, "DD-PBE0": -70.6, "r²SCAN": -84.7, "PBEsol": -22.2}, "core's_part_of_a_in_HSE06_MHz": 92.9, "axial_b_MHz": {"HSE06": -112, "DD-PBE0": -118, "r²SCAN": -110, "PBEsol": -99.7}, "principal_values_in_HSE06_MHz": [-275, 61.5, 60.1], "axis_of_b_in_HSE06": "-0.07 -0.65 0.76", "quadrupole_coupling_eQVzz/h_MHz": {"HSE06": 17.7, "DD-PBE0": 18.3, "r²SCAN": 17.6, "PBEsol": 16.4}, "η_in_HSE06": 0.67}, {"nucleus": "²⁵Mg", "count": 1, "role": "the defect's own", "place_Å": "-1.06 0.90 0.15", "from_the_nearest_atom_with_the_most_spin_Å": 2.12, "neighbours": "4 O at 1.82 to 2.25 Å", "spin_on_each_atom": {"HSE06": -0.002, "DD-PBE0": -0.003, "r²SCAN": -0.003, "PBEsol": -0.002}, "spin_in_its_sphere_in_HSE06": {"s": -0.001, "p": -0.001}, "isotropic_a_MHz": {"HSE06": 1.78, "DD-PBE0": 1.83, "r²SCAN": 1.97, "PBEsol": 2.0}, "axial_b_MHz": {"HSE06": -0.25, "DD-PBE0": -0.24, "r²SCAN": -0.22, "PBEsol": -0.24}, "principal_values_in_HSE06_MHz": [2.06, 2.01, 1.29], "axis_of_b_in_HSE06": "-0.35 0.73 0.58", "quadrupole_coupling_eQVzz/h_MHz": {"HSE06": -25.1, "DD-PBE0": -25.3, "r²SCAN": -25.2, "PBEsol": -23.7}, "η_in_HSE06": 0.25}, {"nucleus": "¹¹B", "count": 1, "role": "the defect's own", "place_Å": "1.74 -0.53 1.53", "from_the_nearest_atom_with_the_most_spin_Å": 3.04, "neighbours": "3 O at 1.35 to 1.38 Å", "spin_on_each_atom": {"HSE06": 0.0, "DD-PBE0": 0.0, "r²SCAN": 0.0, "PBEsol": 0.001}, "isotropic_a_MHz": {"HSE06": -0.09, "DD-PBE0": -0.07, "r²SCAN": -0.1, "PBEsol": -0.12}, "core's_part_of_a_in_HSE06_MHz": 0.02, "axial_b_MHz": {"HSE06": 0.71, "DD-PBE0": 0.73, "r²SCAN": 0.69, "PBEsol": 0.67}, "principal_values_in_HSE06_MHz": [1.32, -0.84, -0.75], "axis_of_b_in_HSE06": "0.59 0.05 0.81", "quadrupole_coupling_eQVzz/h_MHz": {"HSE06": 3.32, "DD-PBE0": 3.48, "r²SCAN": 3.32, "PBEsol": 3.0}, "η_in_HSE06": 0.16}, {"nucleus": "¹⁷O", "count": 1, "place_Å": "-0.86 -1.18 -1.66", "from_the_nearest_atom_with_the_most_spin_Å": 1.33, "neighbours": "1 O at 1.33 Å and 1 Si at 1.72 Å", "spin_on_each_atom": {"HSE06": 0.328, "DD-PBE0": 0.301, "r²SCAN": 0.334, "PBEsol": 0.348}, "spin_in_its_sphere_in_HSE06": {"s": 0.006, "p": 0.268}, "isotropic_a_MHz": {"HSE06": -31.7, "DD-PBE0": -42.6, "r²SCAN": -45.8, "PBEsol": -12.8}, "core's_part_of_a_in_HSE06_MHz": 48.5, "axial_b_MHz": {"HSE06": -61.2, "DD-PBE0": -58.6, "r²SCAN": -61.5, "PBEsol": -60.9}, "principal_values_in_HSE06_MHz": [-154, 31.8, 27.3], "axis_of_b_in_HSE06": "-0.09 -0.63 0.77", "quadrupole_coupling_eQVzz/h_MHz": {"HSE06": -13.7, "DD-PBE0": -14.3, "r²SCAN": -13.7, "PBEsol": -12.8}, "η_in_HSE06": 0.35}, {"nucleus": "²⁹Si", "count": 1, "place_Å": "0.03 -2.39 -2.50", "from_the_nearest_atom_with_the_most_spin_Å": 2.43, "neighbours": "4 O at 1.59 to 1.72 Å", "spin_on_each_atom": {"HSE06": 0.002, "DD-PBE0": 0.001, "r²SCAN": 0.002, "PBEsol": 0.004}, "spin_in_its_sphere_in_HSE06": {"s": -0.001, "p": -0.002, "d": 0.002}, "isotropic_a_MHz": {"HSE06": 12.2, "DD-PBE0": 12.6, "r²SCAN": 15.0, "PBEsol": 12.6}, "axial_b_MHz": {"HSE06": -0.65, "DD-PBE0": -0.62, "r²SCAN": -0.59, "PBEsol": -0.63}, "principal_values_in_HSE06_MHz": [13.3, 12.5, 10.9], "axis_of_b_in_HSE06": "-0.15 0.61 0.78"}, {"nucleus": "²⁹Si", "count": 1, "place_Å": "-3.56 -0.32 1.27", "from_the_nearest_atom_with_the_most_spin_Å": 4.27, "neighbours": "4 O at 1.57 to 1.66 Å", "spin_on_each_atom": {"HSE06": 0.0, "DD-PBE0": 0.0, "r²SCAN": 0.0, "PBEsol": 0.0}, "isotropic_a_MHz": {"HSE06": -0.6, "DD-PBE0": -0.4, "r²SCAN": -0.96, "PBEsol": -1.2}, "axial_b_MHz": {"HSE06": -0.25, "DD-PBE0": -0.24, "r²SCAN": -0.28, "PBEsol": -0.3}, "principal_values_in_HSE06_MHz": [-1.11, -0.35, -0.34], "axis_of_b_in_HSE06": "0.82 -0.13 -0.55"}, {"nucleus": "²⁹Si", "count": 1, "place_Å": "-2.62 2.08 -2.51", "from_the_nearest_atom_with_the_most_spin_Å": 4.0, "neighbours": "4 O at 1.56 to 1.64 Å", "spin_on_each_atom": {"HSE06": 0.0, "DD-PBE0": 0.0, "r²SCAN": 0.0, "PBEsol": 0.001}, "isotropic_a_MHz": {"HSE06": -0.17, "DD-PBE0": -0.12, "r²SCAN": -0.04, "PBEsol": 0.2}, "axial_b_MHz": {"HSE06": -0.24, "DD-PBE0": -0.24, "r²SCAN": -0.25, "PBEsol": -0.26}, "principal_values_in_HSE06_MHz": [-0.66, 0.12, 0.03], "axis_of_b_in_HSE06": "-0.61 0.67 -0.42"}, {"nucleus": "²⁹Si", "count": 1, "place_Å": "1.38 -0.31 -4.33", "from_the_nearest_atom_with_the_most_spin_Å": 3.59, "neighbours": "4 O at 1.60 to 1.61 Å", "spin_on_each_atom": {"HSE06": 0.0, "DD-PBE0": 0.0, "r²SCAN": 0.0, "PBEsol": 0.0}, "isotropic_a_MHz": {"HSE06": 0.28, "DD-PBE0": 0.23, "r²SCAN": 0.46, "PBEsol": 0.45}, "axial_b_MHz": {"HSE06": -0.3, "DD-PBE0": -0.3, "r²SCAN": -0.29, "PBEsol": -0.28}, "principal_values_in_HSE06_MHz": [0.62, 0.54, -0.31], "axis_of_b_in_HSE06": "-0.46 -0.09 0.88"}], "agreement_between_methods": {"about": "Each is against HSE06. The overlap is 1 − Σ|s − s′|/Σ(|s| + |s′|) over all atoms, and is 1 where their spins are the same. The counts and the mean are over the shells above that have a principal value of 5 MHz or more in HSE06, and the mean is of the changes' sizes, in the principal value whose axis lies nearest to that of HSE06's largest.", "DD-PBE0": {"overlap_of_the_atoms'_spins": 0.96, "shells_with_the_same_sign_of_a": "3 of 3", "same_strongest_shell": true, "mean_change_in_the_largest_principal_value_percent": 6}, "r²SCAN": {"overlap_of_the_atoms'_spins": 0.98, "shells_with_the_same_sign_of_a": "3 of 3", "same_strongest_shell": true, "mean_change_in_the_largest_principal_value_percent": 13}, "PBEsol": {"overlap_of_the_atoms'_spins": 0.94, "shells_with_the_same_sign_of_a": "3 of 3", "same_strongest_shell": true, "mean_change_in_the_largest_principal_value_percent": 12}}, "host_crystal": {"space_group": "P3_221", "primitive_cell_Å": ["4.9192 0.0000 0.0000", "-2.4596 4.2602 0.0000", "0.0000 0.0000 5.4160"], "supercell_matrix": [[-2, 1, 0], [-2, -3, 0], [2, 1, 2]], "nearest_image_Å": 13}, "run_times": ["a rough start in PBEsol or PBEsol+U, an HSE06 relaxation, and the couplings in HSE06 and then in the three other methods, in VASP (144 atoms): 6,180 s on 16 vCPUs (AMD EPYC)."]}